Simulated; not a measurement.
{"formula": "Na2Cu2Si4O11·2H2O", "space_group": "P-1", "property": "effective masses", "method": {"name": "r²SCAN without spin–orbit coupling or phonons, as the bare bands' conductivity masses, averaged over each edge's carriers at 300 K", "program": "The DFT code and BoltzTraP2 26.3.1", "known_error": "We have no test on magnets or on bands as narrow as its electrons' and holes', whose masses depend strongly on the functional, and whose real carriers often hop as small polarons."}, "notes": ["A carrier's mass is the harmonic mean over directions.", "The distance to the next band is the least at one k-point, among the states within 0.1 eV of the edge.", "The moments are held in their order, which a real crystal may have lost at 300 K. Another order, even of nearly the same energy, can halve or double a heavy mass.", "Values are capped at 50 mₑ. A heavier mass is only rough, and the interpolation's noise can make it far too light.", "The remaining notes are on the crystal's structure and ground state.", "r²SCAN can choose the wrong magnetic order, or give one to a crystal that really has none."], "caution": "Some of these results are doubtful; see the notes after them.", "structure": {"cell": {"a": 5.213, "b": 6.387, "c": 8.583, "alpha": 101.34, "beta": 94.08, "gamma": 102.82}, "sites": [["Na", "2i", 0.1418, 0.6375, 0.2992], ["Cu", "2i", 0.2976, 0.1145, 0.5707], ["H", "2i", 0.3422, 0.7511, 0.0031], ["H", "2i", 0.4139, 0.2878, 0.9074], ["Si", "2i", 0.0342, 0.1185, 0.1877], ["Si", "2i", 0.3846, 0.6625, 0.6678], ["O", "1a", 0, 0, 0], ["O", "2i", 0.01, 0.0487, 0.6962], ["O", "2i", 0.1813, 0.7274, 0.8006], ["O", "2i", 0.2643, 0.4103, 0.5864], ["O", "2i", 0.325, 0.2923, 0.2273], ["O", "2i", 0.3918, 0.8285, 0.5456], ["O", "2i", 0.4134, 0.7376, 0.1077]], "relaxed_in": "r²SCAN", "starting_structure": "a measured one from the Crystallography Open Database"}, "values": {"electron_mass_mₑ": "over 50", "electron_masses_by_direction_mₑ": {"at 5° from b": "over 50", "at 12° from [10−1]": "over 50", "at 26° from [111]": "over 50"}, "electron_density_of_states_mass_mₑ": 21, "effective_density_of_conduction_states_at_300_K_per_cm3": 2.5e+21, "distance_to_the_next_conduction_band_of_its_spin_eV": 0.11, "hole_mass_mₑ": 17, "hole_masses_by_direction_mₑ": {"along b": 5.8, "at 5° from [10−1]": "over 50", "at 29° from [101]": "over 50"}, "hole_density_of_states_mass_mₑ": 16, "effective_density_of_valence_states_at_300_K_per_cm3": 1.5e+21, "distance_to_the_next_valence_band_of_its_spin_eV": 0.14}, "ground_state": {"method": "r²SCAN", "program": "dft", "energy_above_hull_meV_per_atom": 18, "magnetic_order": "antiferromagnetic"}, "notes_on_the_results": {"notes": ["Electrons: 130 mₑ at 5° from b, 190 at 12° from [10−1] and 950 at 26° from [111], with a harmonic mean of 220. Their density-of-states mass, with all bands and valleys, is 21.4 mₑ. At the edge's own wavevector, the next band of its spin lies 0.14 eV higher. Among the states within 0.1 eV of the edge, that vertical distance falls to about 0.11 eV.", "Holes: 5.82 mₑ along b, 260 at 5° from [10−1] and 1900 at 29° from [101], with a harmonic mean of 17.0. Their density-of-states mass, with all bands and valleys, is 15.6 mₑ. At the edge's own wavevector, the next band of its spin lies 0.25 eV lower. Among the states within 0.1 eV of the edge, that vertical distance falls to about 0.14 eV.", "The gap of these bands, 2.01 eV, is well under HSE06's, 4.50, but HSE06 can overstate the gaps of such compounds, so either may be the nearer.", "The magnetic cell is twice as large as the crystal's primitive cell. That folds the bands, so the next band can be the same one, brought from another wavevector.", "The remaining notes are on the crystal's structure and ground state.", "Without a U, the gap in r²SCAN of a compound with moments on an open d shell can be several times too narrow."]}, "run_times": {"this_property": ["r²SCAN single point with band energies, 5 runs (50 atoms, 84 k-points, spin-polarised): from 53 s (bands at 1 k-point) to 3.1 min (bands at 320 k-points) on 16 vCPUs (AMD EPYC), summing to 11 min.", "BoltzTraP2, band interpolation and Boltzmann transport (50 atoms, 16 bands, 330 irreducible k-points): 5 s on 4 vCPUs (Intel Xeon).", "Together these used 3.0 vCPU-hours."]}}